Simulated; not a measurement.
{"series": "Zn in place of S at the dislocations of ZnS", "what_changes": "the dislocation", "about": "These values are gathered from the members' own records, and the series may have further members that aren't given here. A pair of members is compared in the methods that have both. The methods disagree on it if two put it in opposite orders, each by more than any stated margin, and it's otherwise too close to tell if one is within that margin. Signs are counted likewise. A percentage is null where the mean size is within the margin. Agreement between methods doesn't show that they're right.", "quantities": [{"quantity": "the binding energy at the best place found, with the Fermi level at mid-gap unless a note says otherwise, in eV (positive for attraction)", "methods_and_checks": ["Plane-wave PAW DFT, on periodic arrays of dislocations 1 to 4 nm apart. r²SCAN relaxed the structures, and the other methods are single points. This kind of calculation missed its small check against measurements. In Si, r²SCAN binds neutral O 44% and neutral B 90% more strongly than measured, and neutral Au 53% more weakly, though measurements average over sites. A weaker check of sites, mostly against images of nitride alloys, passed with 9 of 10: in eight cases in GaN, AlN and diamond (four from one experiment) r²SCAN puts the solute on the observed side of the core, as its size alone would, and in GaN it picks the dislocation that gathers more Al, but not the one that gathers more Mg. Binding energies in other hosts, and the charge levels, are unchecked."], "members": [{"member": "30° Shockley partial (S core)", "note": "Its charge is +2 at the core and +2 in the perfect crystal. Its record lists doubts.", "r²SCAN": 3.22, "HSE06": 3.38, "dielectric-dependent r²SCAN hybrid": 3.43}, {"member": "30° Shockley partial (Zn core)", "note": "Its charge is 0 at the core and +2 in the perfect crystal.", "r²SCAN": 0.92, "HSE06": 0.49, "dielectric-dependent r²SCAN hybrid": 0.69}, {"member": "perfect screw dislocation (shuffle set)", "note": "Its charge is +2 at the core and +2 in the perfect crystal. Its record lists doubts.", "r²SCAN": 1.91, "HSE06": 1.79, "dielectric-dependent r²SCAN hybrid": 1.99}], "agreement": {"margin": 0.03, "all methods": {"on_each_member's_sign": {"agree": 3, "disagree": 0}, "on_each_pair's_order": {"agree": 3, "disagree": 0}}, "HSE06 against r²SCAN": {"on_each_member's_sign": {"agree": 3, "disagree": 0}, "on_each_pair's_order": {"agree": 3, "disagree": 0}, "mean_difference": -0.13, "mean_absolute_difference_as_percent_of_the_mean_size": 11.7, "mean_absolute_difference_in_changes_between_members_as_percent_of_their_mean_size": 25.7}, "dielectric-dependent r²SCAN hybrid against r²SCAN": {"on_each_member's_sign": {"agree": 3, "disagree": 0}, "on_each_pair's_order": {"agree": 3, "disagree": 0}, "mean_difference": 0.02, "mean_absolute_difference_as_percent_of_the_mean_size": 8.6, "mean_absolute_difference_in_changes_between_members_as_percent_of_their_mean_size": 19.1}}}]}